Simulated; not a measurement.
{"formula": "BaBi2Ta2O9", "space_group": "I4/mmm", "property": "surface energy and band edges", "of": {"face": "(1 0 1)", "terminations": ["O, with Ba at 0.32 Å beneath it as cut", "Bi, with O at 0.19 Å beneath it as cut"]}, "method": {"name": "r²SCAN on a slab", "program": "dft"}, "notes": ["The cut breaks 8.1 Ba–O (2.78 to 2.82 Å), 4.1 Bi–O (2.31 Å) and 4.1 Ta–O (1.98 Å) bonds per nm², besides 8.1 Bi–O (2.93 Å) contacts, for the two new faces together.", "The slab's two sides differ, so its energy and stress are their means, and any pair of numbers is in the order of the terminations.", "The slab is bare and stoichiometric. A learned potential (PET-OMat) chose its cut.", "The values leave out spin–orbit coupling.", "The remaining notes are on the crystal's structure and ground state.", "A real form can lie above another if it is made at high pressure or temperature. DFT can also misrank two forms, as r²SCAN puts rutile above anatase, and hcp Co above bcc.", "With spin–orbit coupling a gap in r²SCAN is usually too narrow, so it needn't be nearer the real one than the gap without."], "caution": "Some of these results are doubtful; see the notes after them.", "structure": {"cell": {"a": 3.936, "c": 24.772}, "sites": [["Ba", "2a", 0, 0, 0], ["Bi", "4e", 0, 0, 0.2013], ["Ta", "4e", 0, 0, 0.411], ["O", "2b", 0, 0, 0.5], ["O", "4d", 0, 0.5, 0.25], ["O", "4e", 0, 0, 0.3357], ["O", "8g", 0, 0.5, 0.0816]], "relaxed_in": "r²SCAN", "starting_structure": "a calculated one from the Materials Project", "slab": {"atoms": 70, "thickness_A": 19.4, "surface_cell": {"a": 3.94, "b": 12.69, "gamma": 98.9}}}, "values": {"mean_surface_energy_J_per_m2": null, "ionisation_energy_eV": null, "electron_affinity_eV": null}, "ground_state": {"method": "r²SCAN", "program": "dft", "energy_above_hull_meV_per_atom": 17, "magnetic_order": "none"}, "notes_on_the_results": {"notes": ["As cut, the slab has an electric field inside, from a polar cut or from charge that passes between its sides, and it wasn't relaxed. Another termination of this face needn't have one. Such a field tilts a slab's levels, and makes its energy depend on its thickness. So its figures are unreliable, and none is given as a value.", "The remaining notes are on the crystal's structure and ground state.", "The crystal lies 17 meV per atom above another structure of this formula, one built by analogy with a form of BaBi₂Nb₂O₉, in space group Cmc2_1.", "Without spin–orbit coupling, a wide gap in r²SCAN of an oxide of Bi is typically within about 10% of the measured edge of absorption."], "on_the_method": {"known_error": "None applies, since it gives no value."}}, "run_times": {"this_property": ["The learned potential PET-OMat, first guess at the structure, which DFT may not use (14 atoms): 9 s on 4 vCPUs (Intel Xeon).", "The learned potential PET-OMat, screening and relaxations of candidate slabs, 3 runs (at most 128 atoms): from 58 s (1 face) to 17 min (13 faces) on 16 vCPUs, summing to 22 min.", "r²SCAN single point, 8 runs: from 14 s (84 atoms, 2 k-points, cell with vacuum) to 3.1 min (70 atoms, 70 k-points, cell with vacuum) on 16 vCPUs (AMD EPYC), summing to 8.3 min.", "r²SCAN single point, 8 runs: from 13 s (14 atoms, 84 k-points) to 52 s (28 atoms, 36 k-points, cell with vacuum) on 4 vCPUs, summing to 3.8 min.", "r²SCAN relaxation in a fixed cell, 4 runs (cell with vacuum): from 12 s (28 atoms, 25 k-points, 6 steps) to 4.5 min (168 atoms, 6 k-points, 12 steps) on 16 vCPUs, summing to 8.4 min.", "r²SCAN relaxation in a fixed cell (14 atoms, 25 k-points, cell with vacuum, 6 steps): 19 s on 4 vCPUs (Intel Xeon).", "r²SCAN relaxation in a fixed cell (112 atoms, 6 k-points, cell with vacuum, 7 steps): 7 s on one H100 GPU.", "r²SCAN single point with band energies, 3 runs (cell with vacuum): from 16 s (28 atoms, 36 k-points, bands at 23 k-points) to 6.2 min (168 atoms, 6 k-points, bands at 17 k-points) on 16 vCPUs, summing to 8.4 min.", "r²SCAN single point with band energies (14 atoms, 49 k-points, bands at 1 k-point): 8 s on 4 vCPUs (Intel Xeon).", "HSE06 single point with band energies (14 atoms, 49 k-points, bands at 4 k-points): 12 s on 16 vCPUs (AMD EPYC).", "HSE06 single point, 2 runs (cell with vacuum): 18 s (14 atoms, 16 k-points) and 70 s (84 atoms, 2 k-points) on 16 vCPUs (AMD EPYC).", "Together these used 13 vCPU-hours and 7 s of an H100.", "These runs were for 4 cuts of its faces together."]}}